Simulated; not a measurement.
{"formula": "CuP2", "space_group": "P2_1/c", "property": "relaxed structure and ground state", "method": {"name": "PBEsol", "program": "VASP 6.6.1", "in_general": "The crystal is relaxed with density functional theory in VASP, a plane-wave PAW code, using PBEsol, a GGA functional, with spin. DFT starts from a learned potential's guess (PET-MAD or PET-OMat) where that lies near the starting structure, and from the starting structure too where the guess goes far. A few collinear magnetic orders are tried wherever a moment survives, and the relaxation keeps the starting symmetry unless such an order lowers it. All this is at 0 K, for perfectly ordered crystals, without zero-point energy, spin–orbit coupling, a Hubbard U or long-range dispersion forces. VASP gives the energies, forces and stresses, and our own optimiser moves the atoms and the cell, with the stress corrected for the finite cutoff."}, "structure": {"cell": {"a": 5.743, "b": 4.763, "c": 7.434, "beta": 112.84}, "sites": [["Cu", "4e", 0.1448, 0.0347, 0.4175], ["P", "4e", 0.2429, 0.7235, 0.6967], ["P", "4e", 0.4048, 0.1187, 0.0788]], "relaxed_in": "PBEsol", "starting_structure": "a measured one from the Crystallography Open Database", "before_relaxation": {"space_group": "P2_1/c", "cell": {"a": 5.802, "b": 4.807, "c": 7.525, "beta": 112.68}, "sites": [["Cu", "4e", 0.1435, 0.0395, 0.4158], ["P", "4e", 0.2493, 0.7212, 0.6989], ["P", "4e", 0.4066, 0.1147, 0.0805]]}}, "values": {"volume_Å3_per_atom": 15.62, "density_g_per_cm3": 4.45, "formation_energy_eV_per_atom": -0.158, "band_gap_eV": 0.71, "least_direct_gap_eV": 0.8, "magnetic_order": "none"}, "measured": ["Measured at an unlisted temperature: a = 5.802 Å, b = 4.807 Å, c = 7.525 Å and β = 112.68° (Acta Chemica Scandinavica 19, 229, 1965; COD 1541349). The relaxed volume is 3.2% smaller. In the measured cell, the relaxed fractional coordinates put every atom within 0.04 Å of its measured place."], "notes_on_the_results": {"notes": ["Relaxed CuP₂: space group P2_1/c, 12 atoms in the primitive cell, 15.62 Å³ per atom, 4.45 g/cm³", "Neighbours: Cu has 4 P at 2.24 to 2.43 Å and 1 Cu at 2.44 Å [CuP₄, with angles of 96 to 119°; 1 more P at 3.25 Å]. P1 has 2 P at 2.20 and 2.22 Å and 3 Cu (1 at 2.29, 1 at 2.35 and 1 at 2.43 Å). P2 has 3 P (2 at 2.20 and 1 at 2.22 Å) and 1 Cu at 2.24 Å.", "Formation energy: −0.158 eV per atom, from fcc Cu (space group Fm-3m) and black P (space group Cmce; measured enthalpies start from red P or else from white P, which lies higher).", "Magnetism: no moments survive from a start with parallel spins.", "Band gap (PBEsol): 0.71 eV, indirect, from a point near k = (0, 0.33, 0) to a point near k = (0.08, 0, 0.19). The least direct gap is 0.80 eV, at a point near k = (0.01, 0, 0.19). Here k is in the reciprocal axes of the conventional cell."]}, "run_times": {"this_calculation": ["VASP, PBEsol single point, 3 runs (12 atoms): from 24 s (24 k-points, spin-polarised, light settings) to 40 s (128 k-points) on 16 vCPUs, summing to 98 s.", "The learned potential PET-OMat, finite-difference Hessian to precondition DFT's relaxation (12 atoms): 10 s on 4 vCPUs (AMD EPYC).", "VASP, PBEsol relaxation (12 atoms, 54 k-points, 4 steps): 79 s on 16 vCPUs (AMD EPYC).", "VASP, PBEsol single point with band energies (12 atoms, 120 k-points, bands at 249 k-points): 2.1 min on 16 vCPUs (AMD EPYC).", "Together these used 82 vCPU-minutes."]}}